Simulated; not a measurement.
{"material": "amorphous Nb₂₉Ta₂₆Ti₁₄Te₃₁ oxide", "family": "optical oxide films and glasses", "design": {"base": "Nb", "second": "Ti", "second_percent": 14, "third": "Ta", "third_percent": 26, "fourth": "Te", "fourth_percent": 31}, "nominal_atomic_percent": {"Nb": 8.85, "O": 69.47, "Ta": 7.94, "Te": 9.47, "Ti": 4.27}, "method": "One cell of this glass, which learned potentials quenched from the melt and DFT then relaxed. One cell's values scatter about the glass's. Springs kept the hot anions from pairing. So fast a quench leaves more disorder than a real glass has, and the composition may really crystallise or unmix. VASP then calculated the cells in r²SCAN+rVV10 at one k-point, without spin. A cell counts as relaxed if no force is over 0.15 eV/Å. A learned potential proposes how the ions follow a strain or a field, and directions in which it slides are pinned. That can leave one cell's modulus a fifth too high. The moduli are Voigt's averages, an upper bound. Neighbours are counted within 1.32 times the cation's usual distance to its three nearest anions, and their means are over the cations. The mean bond length averages each kind of bond's median. The formation energy is from the elements' crystals and molecules, whose runs had their own cutoff and k-meshes, with no correction. The electrons' responses are plain r²SCAN's. The spectrum is of independent electrons on a finer mesh, with the empty bands raised by HSE06's shift. Tauc's line is fitted where α is 30,000 to 200,000 per cm, and no gap is given where it ends well below the cells' lowest transitions. The index is at 633 nm, from ε∞ in a finite field, with that spectrum's dispersion.", "check_against_measurements": {"summary": "Against measurements on dense films and bulk glasses of oxides and oxynitrides, this method's mean error, and its root-mean-square error in a change, were: density 1% low and 5% (45 cases); Young's modulus 18% low and 21% (29 cases); index 1% high and 3% (34 cases); dielectric constant κ 3% low and 37% (76 cases); Tauc gap 13% low and 23% (31 cases, and 1 with no value). Over amorphous materials of all sorts, they were 1% high and 2% for 50 bond lengths, and 1% high and 13% for 53 coordination numbers. No formation energy or thermal conductivity was compared.", "properties": {"density": {"bar": "met", "least_change_taken_as_resolved": "12%"}, "Young's modulus": {"bar": "missed, with an error in a change of 21% (23% among films), against a bar of 11% and 64% for predicting no change", "least_change_taken_as_resolved": "26%"}, "refractive index": {"bar": "missed, with an error in a change of 4.1% among films, against a bar of 3.5% and 19% for predicting no change", "least_change_taken_as_resolved": "7%"}, "dielectric constant κ": {"bar": "missed, with an error in a change of 37% (45% among films), against a bar of 15% and 90% for predicting no change", "least_change_taken_as_resolved": "57%"}, "Tauc gap": {"bar": "missed, with an error in a change of 23%, against a bar of 9% and 39% for predicting no change", "least_change_taken_as_resolved": "26%"}, "mean bond length": {"bar": "missed, with an error in a change of 2.7% among films, against a bar of 2% and 22% for predicting no change", "least_change_taken_as_resolved": "4%"}, "mean coordination number": {"bar": "missed, with an error in a change of 13% (15% among films), against a bar of 10% and 69% for predicting no change", "least_change_taken_as_resolved": "17%"}}}, "atoms_in_the_cell": {"Nb": 9, "O": 68, "Ta": 7, "Te": 10, "Ti": 4}, "density_g_per_cm3": 5.232, "youngs_modulus_gpa": 59.267, "mean_coordination": 4.967, "mean_bond_length_angstrom": 1.948, "formation_energy_ev_per_atom": -2.387, "static_dielectric_constant": 19.842, "refractive_index": 2.122, "tauc_gap_ev": 3.888, "bulk_modulus_gpa": 36.348, "shear_modulus_gpa": 24.127, "electronic_dielectric_constant": 4.276, "hse06_gap_between_levels_at_gamma_ev": 4.001, "failures": [], "structure_from_the_learned_potential": {"cubic_cell_side_angstrom": 11.328, "positions_angstrom": {"Nb": [[0.1, 5.775, 8.708], [9.648, 0.243, 2.437], [3.134, 3.946, 3.473], [5.663, 6.145, 5.274], [6.03, 1.086, 4.264], [6.308, 0.805, 0.791], [6.795, 9.383, 9.321], [5.15, 3.738, 0.19], [1.333, 3.029, 7.089]], "O": [[1.47, 1.882, 2.76], [4.298, 2.46, 4.295], [6.908, 2.798, 3.794], [5.362, 0.846, 2.48], [0.67, 0.017, 10.669], [6.556, 8.476, 2.164], [0.81, 4.737, 9.863], [7.76, 9.597, 10.971], [5.944, 7.82, 10.723], [8.694, 6.969, 0.3], [3.079, 1.748, 7.098], [7.568, 9.433, 6.171], [5.647, 4.424, 6.08], [3.655, 8.44, 0.879], [2.816, 4.36, 7.391], [1.963, 3.011, 5.08], [6.743, 10.59, 3.872], [1.497, 4.765, 3.109], [0.763, 7.348, 4.088], [5.348, 10.5, 0.522], [5.124, 5.319, 8.499], [8.699, 9.582, 8.375], [3.948, 5.381, 4.192], [9.928, 10.9, 6.542], [1.521, 6.75, 7.829], [9.447, 5.775, 8.495], [1.815, 9.21, 6.087], [1.924, 2.227, 0.146], [10.72, 3.337, 3.869], [0.389, 8.429, 1.013], [6.373, 3.65, 9.934], [0.233, 1.604, 6.305], [2.499, 9.44, 9.908], [4.182, 6.858, 6.507], [7.185, 7.629, 8.449], [11.027, 7.151, 10.11], [10.222, 0.845, 4.081], [1.728, 0.309, 4.892], [3.926, 3.795, 1.756], [2.171, 9.216, 3.174], [4.901, 1.761, 11.224], [0.12, 4.406, 7.167], [11.152, 5.294, 1.274], [3.682, 3.658, 10.086], [10.085, 7.356, 2.556], [1.287, 2.392, 8.879], [6.543, 5.608, 3.671], [11.058, 9.641, 4.69], [6.19, 5.143, 0.991], [4.93, 9.328, 9.045], [3.457, 6.831, 9.72], [4.715, 0.248, 5.336], [9.17, 3.612, 10.198], [9.397, 9.712, 2.552], [6.609, 2.817, 1.211], [0.888, 10.669, 7.978], [7.92, 0.694, 1.967], [7.294, 6.724, 6.035], [7.692, 1.112, 10.693], [5.487, 8.075, 4.545], [8.931, 4.564, 2.448], [8.839, 1.462, 8.228], [7.569, 4.21, 7.811], [7.35, 0.949, 5.783], [2.765, 11.113, 1.203], [0.27, 10.715, 2.212], [6.725, 11.064, 8.426], [10.515, 1.363, 1.122]], "Ta": [[1.125, 0.827, 1.213], [8.174, 11.288, 7.137], [7.15, 4.215, 2.546], [11.241, 8.86, 2.932], [0.45, 10.738, 6.079], [10.571, 6.969, 0.607], [3.343, 6.057, 7.952]], "Te": [[9.343, 1.704, 10.037], [5.713, 3.649, 7.877], [8.476, 7.985, 7.096], [10.854, 5.135, 3.217], [0.7, 9.766, 9.661], [7.17, 8.784, 3.993], [2.875, 1.937, 9.886], [7.984, 5.02, 9.519], [2.413, 8.075, 4.706], [4.02, 9.925, 1.956]], "Ti": [[4.012, 8.382, 10.349], [7.252, 8.086, 0.56], [3.242, 1.332, 5.414], [0.423, 1.959, 4.336]]}}, "structure_relaxed_by_dft": {"cubic_cell_side_angstrom": 11.392, "positions_angstrom": {"Nb": [[0.086, 5.759, 8.77], [9.724, 0.215, 2.456], [3.146, 3.951, 3.486], [5.663, 6.17, 5.297], [6.061, 1.061, 4.289], [6.384, 0.769, 0.786], [6.858, 9.441, 9.366], [5.189, 3.703, 0.216], [1.372, 3.02, 7.115]], "O": [[1.498, 1.859, 2.747], [4.296, 2.444, 4.295], [6.927, 2.766, 3.835], [5.442, 0.791, 2.484], [0.622, 11.339, 10.738], [6.599, 8.626, 2.213], [0.835, 4.717, 9.903], [7.785, 9.805, 11.038], [6.015, 7.955, 10.816], [8.749, 7.183, 0.357], [3.115, 1.746, 7.09], [7.556, 9.469, 6.238], [5.65, 4.491, 6.178], [3.658, 8.512, 0.835], [2.82, 4.394, 7.404], [1.95, 3.016, 5.085], [6.846, 10.654, 3.931], [1.509, 4.788, 3.11], [0.831, 7.421, 4.166], [5.34, 10.549, 0.503], [5.077, 5.38, 8.591], [8.704, 9.631, 8.404], [3.974, 5.377, 4.222], [9.952, 10.946, 6.575], [1.479, 6.765, 7.876], [9.49, 5.793, 8.518], [1.823, 9.331, 6.139], [1.958, 2.168, 0.1], [10.806, 3.316, 3.774], [0.402, 8.462, 1.033], [6.385, 3.757, 10.029], [0.247, 1.594, 6.322], [2.621, 9.677, 9.908], [4.146, 6.879, 6.518], [7.266, 7.66, 8.533], [11.068, 7.1, 10.202], [10.302, 0.829, 4.102], [1.718, 0.312, 4.888], [3.948, 3.785, 1.779], [2.164, 9.289, 3.19], [4.958, 1.737, 11.296], [0.129, 4.37, 7.246], [11.162, 5.303, 1.298], [3.727, 3.608, 10.13], [10.211, 7.374, 2.625], [1.378, 2.395, 8.913], [6.567, 5.588, 3.729], [11.142, 9.724, 4.707], [6.234, 5.099, 1.039], [5.01, 9.338, 9.013], [3.436, 6.982, 9.719], [4.709, 0.192, 5.302], [9.196, 3.649, 10.181], [9.479, 9.742, 2.577], [6.643, 2.778, 1.25], [0.844, 10.764, 8.037], [7.989, 0.637, 1.946], [7.273, 6.785, 6.106], [7.744, 1.201, 10.745], [5.535, 8.108, 4.562], [8.951, 4.59, 2.493], [8.893, 1.447, 8.288], [7.542, 4.308, 7.905], [7.326, 0.931, 5.867], [2.771, 11.158, 1.188], [0.269, 10.766, 2.22], [6.774, 11.149, 8.52], [10.588, 1.349, 1.14]], "Ta": [[1.122, 0.802, 1.191], [8.203, 11.349, 7.199], [7.182, 4.2, 2.584], [11.344, 8.903, 2.972], [0.424, 10.835, 6.114], [10.631, 7.021, 0.643], [3.316, 6.106, 7.979]], "Te": [[9.392, 1.744, 10.085], [5.7, 3.729, 7.985], [8.487, 8.008, 7.12], [10.937, 5.131, 3.228], [0.795, 9.81, 9.685], [7.213, 8.843, 4.051], [2.937, 1.893, 9.927], [8.039, 5.1, 9.579], [2.447, 8.212, 4.751], [4.032, 9.98, 1.92]], "Ti": [[4.065, 8.492, 10.363], [7.312, 8.302, 0.595], [3.256, 1.298, 5.408], [0.445, 1.954, 4.314]]}}, "run_times": ["melt and quench on the learned potential PET-MAD-S 1.6 (with VASP's single points, to correct its pressure), 6 runs (98 to 102 atoms): 6,983 to 10,929 s each on 4 vCPUs (AMD EPYC, Intel Xeon).", "r²SCAN+rVV10 relaxation in VASP, 6 runs (98 to 102 atoms): 693 to 5,719 s each on 16 vCPUs (AMD EPYC, Intel Xeon).", "r²SCAN response to a field in VASP, 4 runs (98 to 102 atoms): 1,352 to 3,271 s each on 16 vCPUs (AMD EPYC, Intel Xeon).", "r²SCAN+rVV10 force constants in VASP, 4 runs (98 to 102 atoms): 639 to 999 s each on 16 vCPUs (AMD EPYC, Intel Xeon).", "r²SCAN+rVV10 elastic constants in VASP, 6 runs (98 to 102 atoms): 1,157 to 1,845 s each on 16 vCPUs (AMD EPYC).", "HSE06 levels in VASP, 4 runs (98 to 102 atoms): 245 to 295 s each on 16 vCPUs (AMD EPYC, Intel Xeon).", "r²SCAN optical spectrum in VASP, 4 runs (98 to 102 atoms): 737 to 1,190 s each on 16 vCPUs (AMD EPYC, Intel Xeon).", "r²SCAN response to a field in VASP (again, by damped steps, as the Born charges had missed their sum rule), 3 runs (98 to 102 atoms): 2,145 to 5,924 s each on 16 vCPUs (AMD EPYC, Intel Xeon)."]}